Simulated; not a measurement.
{"formula": "LaF3", "space_group": "P-3c1", "property": "dielectric response", "method": {"name": "r²SCAN perturbation theory, at 0 K", "program": "dft", "known_error": "In our tests against measurements, in r²SCAN, electronic permittivities of main-group and closed-shell compounds were typically 4% too high (65 crystals), and static ones under 20 were 4% off (85, mostly measured at room temperature)."}, "notes": ["The indices and the reflectance, at normal incidence, hold well below the gap and above the vibrations, and the polarisability is by Clausius and Mossotti's relation. A single permittivity is a mean over directions, and the single index and the reflectance follow from the mean electronic permittivity. The principal indices are listed lowest first, and the birefringence is their spread.", "Tensors have x along a and y in the plane of a and b, and a Born tensor is that of the atom at its site's listed position, with a row for each direction of the field. An element's sites are numbered in the structure's order.", "The listed frequencies are harmonic, at Γ and transverse, with each degenerate set given once. Stability away from Γ wasn't calculated.", "The remaining notes are on the crystal's structure and ground state.", "The gap of a halide in r²SCAN is typically 25 to 35% too narrow, by our tests."], "caution": "Some of these results are doubtful; see the notes after them.", "values": {"static_permittivity": 14.9, "electronic_permittivity": 2.76, "ionic_permittivity": 12.1, "refractive_index": 1.66, "principal_refractive_indices": [1.659, 1.663, 1.663], "birefringence": 0.004, "reflectance_below_the_gap": 0.062, "electronic_polarisability_Å3_per_formula_unit": 4.83, "static_permittivity_tensor": [[15.3, 0, 0], [0, 15.3, 0], [0, 0, 14.0]], "electronic_permittivity_tensor": [[2.77, 0, 0], [0, 2.77, 0], [0, 0, 2.75]], "born_charges_e": [{"site": "La", "mean": 4.15, "tensor": [[4.04, 0, 0], [0, 4.27, 0.03], [0, -0.16, 4.12]]}, {"site": "F1", "mean": -1.4, "tensor": [[-1.76, 0, 0], [0, -1.76, 0], [0, 0, -0.68]]}, {"site": "F2", "mean": -1.39, "tensor": [[-1.71, -0.01, 0], [0.01, -1.71, 0], [0, 0, -0.75]]}, {"site": "F3", "mean": -1.38, "tensor": [[-1.41, 0.13, 0.21], [0.12, -1.02, 0.1], [0.19, 0.11, -1.7]]}], "infrared_active_frequencies_cm-1": [24, 97, 126, 159, 160, 187, 188, 198, 219, 234, 259, 264, 304, 304, 338, 353, 422], "permittivity_that_each_adds": [0.25, 1.87, 0.26, 3.28, 1.46, 0.16, 1.4, 1.45, 0.0, 0.84, 0.11, 0.37, 0.0, 0.27, 0.36, 0.04, 0.0], "other_optical_frequencies_cm-1": [20, 75, 89, 108, 117, 133, 140, 158, 167, 177, 195, 197, 201, 215, 216, 224, 266, 284, 289, 289, 295, 301, 321, 322, 352, 355, 376, 432, 435], "highest_polar_longitudinal_frequency_cm-1": 452}, "measured": ["Measured: refractive index 1.639 (single crystal, at 325 nm, 300 K).", "Measured: refractive index 1.592 (single crystal, at 1064 nm, 300 K).", "Measured: static permittivity 13 (hexagonal)."], "structure": {"cell": {"a": 7.184, "c": 7.35}, "sites": [["La", "6f", 0.3419, 0, 0.25], ["F", "2a", 0, 0, 0.25], ["F", "4d", "1/3", "2/3", 0.1828], ["F", "12g", 0.0562, 0.3678, 0.9187]], "relaxed_in": "r²SCAN", "starting_structure": "a measured one from the Crystallography Open Database"}, "ground_state": {"method": "r²SCAN", "program": "dft", "energy_above_hull_meV_per_atom": 0, "magnetic_order": "none"}, "notes_on_the_results": {"notes": ["Of the 12.1 that the ions add to the mean permittivity, 3.28 comes from the vibration at 159 cm⁻¹ (kinetic energy 52% F and 48% La), 1.87 from that at 97 cm⁻¹ (67% La and 33% F) and 1.46 from that at 160 cm⁻¹ (58% F and 42% La). The lowest vibration that adds 0.1 or more is at 24 cm⁻¹ (89% F and 11% La), and adds 0.25. The polar vibrations' mean frequency, weighted by what each adds and taken over inverse squares, is 112 cm⁻¹.", "The lowest optical vibration's kinetic energy is 86% F and 14% La, and the highest one's 100% F.", "The lowest vibration at Γ, at 20 cm⁻¹, is too near zero to tell whether the crystal would distort.", "The structure's symmetry forbids piezoelectricity."]}, "run_times": {"this_property": ["r²SCAN DFPT Γ-point phonons, permittivity and Born charges with their ground state (24 atoms, 36 k-points, 36-point k-mesh for the density and further k-points of its own for the field's response): 50 s on 16 vCPUs (AMD EPYC)."]}}